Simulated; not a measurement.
{"formula": "C34H20F4O2", "space_group": "P-1", "property": "spin–orbit splittings at the band edges", "method": {"name": "r²SCAN with spin–orbit coupling", "program": "dft", "known_error": "In our tests on 11 semiconductors with no atom heavier than tellurium, r²SCAN's split-off energies were typically 5% under the measured ones (in Carrier and Wei, arXiv:cond-mat/0403409), while its gaps are usually too narrow, and its spin splittings have had only one test against measurement (Sakano et al., arXiv:1205.3005)."}, "notes": ["The bands, and so the gap, were made self-consistent with spin–orbit coupling, with no atom moved.", "The crystal has an inversion, which with time reversal keeps every level twofold, so no band's spins are split.", "Coordinates of k are in the reciprocal axes of the conventional cell."], "caution": "The crystal's structure or ground state is in some doubt; see the notes after the results.", "structure": {"cell": {"a": 6.023, "b": 9.164, "c": 11.481, "alpha": 65.84, "beta": 87.04, "gamma": 88.38}, "sites": [["C", "2i", 0.0204, 0.2217, 0.4009], ["C", "2i", 0.0277, 0.1363, 0.2262], ["C", "2i", 0.0413, 0.6028, 0.1497], ["C", "2i", 0.0735, 0.6801, 0.2306], ["C", "2i", 0.0808, 0.3432, 0.6614], ["C", "2i", 0.129, 0.2084, 0.2944], ["C", "2i", 0.128, 0.2941, 0.4747], ["C", "2i", 0.1854, 0.9222, 0.7349], ["C", "2i", 0.1968, 0.8365, 0.5649], ["C", "2i", 0.1973, 0.6126, 0.054], ["C", "2i", 0.2661, 0.7719, 0.21], ["C", "2i", 0.2703, 0.429, 0.6307], ["C", "2i", 0.3008, 0.9083, 0.6329], ["C", "2i", 0.3182, 0.3794, 0.441], ["C", "2i", 0.3863, 0.7023, 0.0385], ["C", "2i", 0.4038, 0.4537, 0.5174], ["C", "2i", 0.4232, 0.7838, 0.1136], ["H", "2i", 0.1042, 0.4703, 0.8362], ["H", "2i", 0.1118, 0.1247, 0.1448], ["H", "2i", 0.1768, 0.5498, 0.9935], ["H", "2i", 0.2849, 0.8244, 0.4847], ["H", "2i", 0.2958, 0.2535, 0.2642], ["H", "2i", 0.2959, 0.832, 0.2714], ["H", "2i", 0.3174, 0.4823, 0.6938], ["H", "2i", 0.3995, 0.3958, 0.3504], ["H", "2i", 0.4681, 0.9542, 0.6071], ["H", "2i", 0.4268, 0.1473, 0.9016], ["O", "2i", 0.0091, 0.2714, 0.586], ["F", "2i", 0.2836, 0.9966, 0.7985], ["F", "2i", 0.4596, 0.2906, 0.0537]], "relaxed_in": "r²SCAN+rVV10", "starting_structure": "a measured one from the Crystallography Open Database"}, "values": {"r²SCAN_gap_without_the_coupling_eV": 1.16, "r²SCAN_gap_with_the_coupling_eV": 1.16, "valence_top_at": "zone-boundary point k = (0, 0, 0.5)", "conduction_bottom_at": "zone-boundary point k = (0, 0.5, 0)", "valence_spin_splitting_meV": 0, "valence_spin_splitting_coefficient_α_eV_Å": 0, "conduction_spin_splitting_meV": 0, "conduction_spin_splitting_coefficient_α_eV_Å": 0}, "ground_state": {"method": "r²SCAN+rVV10", "program": "dft", "energy_above_hull_meV_per_atom": 255, "magnetic_order": "none"}, "notes_on_the_results": {"notes": ["Without the coupling, neither edge is a threefold level that lies clear of the other bands, so no split-off energy is given.", "The remaining notes are on the crystal's structure and ground state.", "In our tests on crystals of molecules, so narrow a gap in r²SCAN+rVV10 was typically 25 to 40% narrower than HSE06's, which may itself be too narrow."]}, "run_times": {"this_property": ["r²SCAN single point, 2 runs (60 atoms): 15 s (24 k-points) and 52 s (72 k-points) on 16 vCPUs (Intel Xeon).", "r²SCAN single point with band energies, 2 runs (60 atoms, 24 k-points): 17 s (bands at 22 k-points) and 47 s (bands at 86 k-points) on 16 vCPUs (Intel Xeon).", "r²SCAN+SOC single point with band energies (60 atoms, 24 k-points, with a search for the band edges over many further k-points): 27 s on 16 vCPUs (Intel Xeon).", "Together these used 42 vCPU-minutes."]}}